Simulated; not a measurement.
{"formula": "Mg3Hf2NbN6", "space_group": "C2/m", "property": "Bader charges", "method": {"name": "r²SCAN, with Bader's analysis of the density", "program": "our DFT code", "known_error": "In our tests on over 100 crystals, our DFT code's and VASP's mean charges of an element differed by 0.01 e in the median, and by about 0.3 e at most, in perchlorates, where our DFT code's match a calculation with all the electrons."}, "notes": ["Sites are numbered by element in the order of the structure's list, and are given only where an element's atoms differ by 0.05 e or more.", "A Bader charge is not an oxidation state: in a salt it's usually smaller, and in an alloy it also counts how the atoms share the space.", "Our own script averages the atoms' charges, and gives any maximum of the density on a bond between two like atoms of a non-metal or metalloid to those atoms.", "Electrons between the atoms, as in an electride, count as an atom's unless the density has a maximum there.", "The values leave out spin–orbit coupling."], "structure": {"cell": {"a": 13.67, "b": 3.136, "c": 6.282, "beta": 103.09}, "sites": [["Mg", "2a", 0, 0, 0], ["Mg", "4i", 0.3344, 0, 0.6684], ["Hf", "4i", 0.3345, 0, 0.1676], ["Nb", "2c", 0, 0, 0.5], ["N", "4i", 0.1617, 0, 0.5843], ["N", "4i", 0.1685, 0, 0.0768], ["N", "4i", 0.4988, 0, 0.2579]], "relaxed_in": "r²SCAN", "starting_structure": "a calculated one from the Alexandria database"}, "values": {"mean_charges_e": {"Mg": 1.73, "Hf": 2.33, "Nb": 2.19, "N": -2.0}, "charges_of_unlike_sites_e": {"N1": -2.0, "N2": -2.05, "N3": -1.96}, "mean_basin_volumes_Å3": {"Mg": 4.8, "Hf": 10.2, "Nb": 10.4, "N": 14.4}}, "ground_state": {"method": "r²SCAN", "program": "our DFT code", "energy_above_hull_meV_per_atom": 56, "magnetic_order": "none"}, "notes_on_the_results": {"notes": ["The remaining notes are on the crystal's structure and ground state.", "The ground state's Fermi level lies about 1.1 eV above a gap of about 0.8 eV, with 1 electron between them for every 12 atoms."]}, "run_times": {"this_property": ["Our DFT code, r²SCAN single point with Bader charges (12 atoms, 756 k-points): 20 s on 16 vCPUs (AMD EPYC)."]}}